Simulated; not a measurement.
{"subject": "A step of wet etching: the Si–Cl bond of Si(OSiH₃)₂(OH)–Cl, attacked in water by water, with 3 further water molecules", "context": "The cluster is a free molecule that stands for one site of SiO₂ with leftover Cl, with no lattice to hold it. The etchant is met in rinses and every aqueous bath. Clusters and etchants are crossed systematically, so this needn't be a workable etch, and one step's rate isn't a film's etch rate.", "cluster_smiles": "O[Si:1](O[SiH3])(O[SiH3])[Cl:2]", "etchant_smiles": "[OH2:3]", "numbered_atoms": "1 is the centre, 2 leaves it, and 3 or an atom like it attacks. Protons on N, O, S and halogens are free to move, so the names are of the starting forms.", "total_charge": 0, "method": {"search": "A learned potential (OrbMol-v2), with a correction for the solvent that we fitted to DFT, searched at random for the complexes, intermediates and saddles, with protons passing directly or by way of the other molecules. It kept only paths on which the named etchant breaks the named bond, though a water may bind the centre too, and which leave the cluster's other bonds whole. So an attack by another of the molecules, on another bond or on a capping group may be faster. Most of that search ran on a quicker network that we taught to copy the potential, which then refined the lowest. All structures are closed shells, so no path by way of radicals, or of the solid's own electrons and holes, was searched.", "structures_and_vibrations": "B3LYP-D4 in PySCF, in a C-PCM continuum of water with SMD's radii (but at least 2 Å for metals), then converged the lowest candidates, followed each saddle downhill to both its ends by relaxations in short steps, and gave the vibrations, by differences of its forces. Its basis is def2-SVP on H to F, and def2-TZVP on heavier atoms without the main groups' f functions, with diffuse functions on N, chalcogens and halogens. Every structure, vibration and energy here is from DFT or beyond. ", "energies": "Final energies are single points by PySCF, in the def2-TZVPD basis with density fitting, in SMD's continuum of water at 25 °C, with SMD18's radii for Br and I and at least 2 Å for each metal. Elements past Kr have def2's scalar-relativistic core potentials, and there is no other relativity, no spin–orbit coupling and no counterpoise correction. The second continuum is C-PCM, with 1.2 times the van der Waals radii (1.32 Å for H, and at least 2.4 Å for metals) and no surface tensions. The values in a vacuum are on the same structures. There most ions with two or more negative charges don't bind their last electrons, which only the basis holds in. CCSD(T) is a composite estimate of its basis limit in a vacuum, with ωB97M-V's solvation energy added: Hartree–Fock in quadruple zeta, MP2's correlation extrapolated from triple and quadruple zeta (both by PySCF), and Psi4's DLPNO-CCSD(T) less its local MP2 in triple zeta, with its normal cut-offs, but for a tight one on pairs and looser ones on triples. The bases are jun-cc-pV(n+d)Z for H, B to F and Al to Cl, cc-pwCVnZ for the d block, and aug-cc-pwCVnZ less its highest diffuse shell for the heavier p block, with core potentials from Cu on. The d block's outer cores and the heavier p block's d shells are correlated, and other cores are frozen. On 14 small reactions of ours, the local approximation was 0.014 eV (0.6% of their mean size) from canonical CCSD(T) on average, and at most 0.04 eV (3%), and bound every complex a little too weakly.", "charges_and_bond_orders": "Charges, Wiberg's bond orders (both in intrinsic atomic orbitals) and frontier levels are ωB97M-V's in SMD. Atoms are numbered by their lines in that point's own structure, and angles are in degrees.", "free_energies": "A free energy adds to each method's energy the zero-point and thermal terms of a rigid rotor and harmonic oscillator, with Grimme's free-rotor entropy for soft modes, at 1 mol/L. Each state is the lowest arrangement that was found for it, with no symmetry number or entropy of conformers, so values are for one bond. Changes of conformer and of hydrogen bonds, the moves of protons away from an intermediate's centre or within the reactants' and products' complexes, and a metal's uptake of water are all taken to be fast.", "barriers_and_rates": "The barrier is the largest rise in free energy along the path, from the separate reactants, their complex, or any intermediate that is reached before that rise's top. B3LYP-D4, with estimated thermal terms, judges which minima off the path are so reached. But where such a minimum seemed deep enough to raise the barrier, and its way in lay within about 30 kJ/mol of that top, ωB97M-V at 25 °C settles it for all methods. Every method's barrier is along the path that is lowest by ωB97M-V, which needn't be its own lowest. Rates are Eyring's, with no tunnelling or recrossing. The continuum is that of pure water at 25 °C at every temperature, which is a rough stand-in for a hot or concentrated bath, and its own entropy is counted in the energy. Bringing molecules together costs a gas's entropy here, so a barrier from the separate reactants probably grows too fast with temperature, by roughly 15 kJ/mol in 100 K, and these rates give no reliable activation energy."}, "known_errors": "These calculations missed their check against measurements, in every method. On 31 measured rates of molecules in water, ωB97M-V's barriers are 13 kJ/mol (17%) off on average, which is over a hundredfold in rate. It orders 49 of 53 clearly different pairs of molecules' rates rightly, but its differences are about as far off as the measured ones are large. Against 19 etch rates of Si, Ge and their compounds, each taken as one site's barrier, it's 27 kJ/mol (30%) off, and orders only 16 of 21 clear pairs rightly, so it doesn't predict selectivities. Its 22 activation energies are 30 kJ/mol (51%) too low on average. No molecule tested an oxidation, fluoride's attack on Si, or any bond of Si or Ge but Si–O, and nothing tested HfO₂, ZrO₂, a low-k film or any III–V compound but AlN. In our own tests, three new searches in place of the one, with an earlier and less thorough way of following them up, moved 102 barriers by 4 kJ/mol (6%) on average, 13 of them by over 10, and by at most 26. Converging and vibrating the structures again in a triple-zeta basis on every atom moved 21 smaller cases' barriers by 1.2 kJ/mol (1.4%) on average, and by at most 4. The forces leave out the grid's response. Adding it, on a finer grid, moved 34 structures' free energies by 0.3 kJ/mol on average (0.4% of a typical barrier), and by at most 3.", "separate_reactants": {"about": "The zero of every level is the cluster alone at 1 mol/L, and the etchant together with its waters at 13.8 mol/L, which is pure water's 55.3 shared among such clusters, each in the continuum.", "cluster": {"centre": "Si2", "centre's_charge": 1.8, "centre's_neighbours": [{"atoms": "Si2–Cl3", "group": "Cl, which leaves", "length_ang": 2.073, "bond_order": 0.83, "charge": -0.38, "hydrogen_bonds_accepted": 0}, {"atoms": "Si2–O1", "group": "OH", "length_ang": 1.623, "bond_order": 0.77, "charge": -0.9, "hydrogen_bonds_accepted": 0, "angle_from_the_leaving_atom": 110}, {"atoms": "Si2–O4", "group": "O(Si)", "length_ang": 1.608, "bond_order": 0.74, "charge": -1.02, "hydrogen_bonds_accepted": 0, "angle_from_the_leaving_atom": 108}, {"atoms": "Si2–O6", "group": "O(Si)", "length_ang": 1.605, "bond_order": 0.75, "charge": -1.01, "hydrogen_bonds_accepted": 0, "angle_from_the_leaving_atom": 109}], "highest_filled_eV": -11.177, "lowest_empty_eV": 0.608}, "etchant_with_its_waters": {"molecules": "4 H₂O", "highest_filled_eV": -11.552}}, "mechanism": "associative: the centre takes a new group, and the bond breaks afterwards", "lowest_path_found": [{"point": "the reactants' complex", "molecules": "Si₃H₇O₃Cl + 4 H₂O", "free_energy_at_25_C_kJ_per_mol": {"ωB97M-V": 13.2, "PBE0-D3(BJ)": 8.6, "r²SCAN-D4": 8.0, "LC-ωPBE-D3(BJ)": 11.1, "ωB97M-V in C-PCM": 16.2}, "energy_without_thermal_terms_by_ωB97M-V_kJ_per_mol": -35.8, "centre": "Si2", "centre's_charge": 1.78, "centre's_neighbours": [{"atoms": "Si2–Cl7", "group": "Cl, which leaves", "length_ang": 2.075, "bond_order": 0.84, "charge": -0.37, "hydrogen_bonds_accepted": 0}, {"atoms": "Si2–O1", "group": "OH", "length_ang": 1.619, "bond_order": 0.78, "charge": -0.91, "hydrogen_bonds_accepted": 1, "angle_from_the_leaving_atom": 110}, {"atoms": "Si2–O3", "group": "O(Si)", "length_ang": 1.61, "bond_order": 0.74, "charge": -1.01, "hydrogen_bonds_accepted": 0, "angle_from_the_leaving_atom": 108}, {"atoms": "Si2–O5", "group": "O(Si)", "length_ang": 1.608, "bond_order": 0.75, "charge": -1.01, "hydrogen_bonds_accepted": 0, "angle_from_the_leaving_atom": 107}]}, {"point": "saddle 1", "what": "Between the two ends of its descents, Si2–O10 forms.", "unstable_mode_per_cm": "118i", "that_mode_mostly_changes": ["Si2–O10"], "free_energy_at_25_C_kJ_per_mol": {"ωB97M-V": 41.9, "PBE0-D3(BJ)": 47.3, "r²SCAN-D4": 42.2, "LC-ωPBE-D3(BJ)": 47.6, "ωB97M-V in C-PCM": 43.6}, "energy_without_thermal_terms_by_ωB97M-V_kJ_per_mol": -14.8, "centre": "Si2", "centre's_charge": 1.76, "centre's_neighbours": [{"atoms": "Si2–Cl7", "group": "Cl, which leaves", "length_ang": 2.183, "bond_order": 0.68, "charge": -0.47, "hydrogen_bonds_accepted": 0}, {"atoms": "Si2–O1", "group": "OH", "length_ang": 1.617, "bond_order": 0.82, "charge": -0.91, "hydrogen_bonds_accepted": 0, "angle_from_the_leaving_atom": 96}, {"atoms": "Si2–O3", "group": "O(Si)", "length_ang": 1.641, "bond_order": 0.68, "charge": -1.0, "hydrogen_bonds_accepted": 1, "angle_from_the_leaving_atom": 97}, {"atoms": "Si2–O5", "group": "O(Si)", "length_ang": 1.626, "bond_order": 0.72, "charge": -1.01, "hydrogen_bonds_accepted": 0, "angle_from_the_leaving_atom": 98}, {"atoms": "Si2–O10", "group": "OH₂", "length_ang": 2.236, "bond_order": 0.23, "charge": -0.73, "hydrogen_bonds_accepted": 0, "angle_from_the_leaving_atom": 177}]}, {"point": "intermediate 1", "what": "an adduct", "molecules": "Si₃H₉O₄Cl + 3 H₂O", "free_energy_at_25_C_kJ_per_mol": {"ωB97M-V": 26.7, "PBE0-D3(BJ)": 28.3, "r²SCAN-D4": 23.3, "LC-ωPBE-D3(BJ)": 30.0, "ωB97M-V in C-PCM": 27.7}, "energy_without_thermal_terms_by_ωB97M-V_kJ_per_mol": -28.0, "centre": "Si2", "centre's_charge": 1.8, "centre's_neighbours": [{"atoms": "Si2–Cl7", "group": "Cl, which leaves", "length_ang": 2.399, "bond_order": 0.49, "charge": -0.59, "hydrogen_bonds_accepted": 0}, {"atoms": "Si2–O1", "group": "OH", "length_ang": 1.66, "bond_order": 0.72, "charge": -0.87, "hydrogen_bonds_accepted": 1, "angle_from_the_leaving_atom": 88}, {"atoms": "Si2–O3", "group": "O(Si)", "length_ang": 1.63, "bond_order": 0.72, "charge": -1.01, "hydrogen_bonds_accepted": 0, "angle_from_the_leaving_atom": 90}, {"atoms": "Si2–O5", "group": "O(Si)", "length_ang": 1.631, "bond_order": 0.71, "charge": -1.01, "hydrogen_bonds_accepted": 0, "angle_from_the_leaving_atom": 90}, {"atoms": "Si2–O11", "group": "OH₂", "length_ang": 1.826, "bond_order": 0.45, "charge": -0.72, "hydrogen_bonds_accepted": 0, "angle_from_the_leaving_atom": 178}], "imaginary_modes_counted_as_real_per_cm": ["10i"]}, {"point": "saddle 2", "what": "Between the two ends of its descents, Si2–Cl7 breaks, H20 moves from O8 to O9 and H22 moves from O9 to O11.", "unstable_mode_per_cm": "94i", "that_mode_mostly_changes": ["Si2–Cl7", "O9–H20"], "free_energy_at_25_C_kJ_per_mol": {"ωB97M-V": 28.3, "PBE0-D3(BJ)": 29.2, "r²SCAN-D4": 23.2, "LC-ωPBE-D3(BJ)": 32.5, "ωB97M-V in C-PCM": 26.4}, "energy_without_thermal_terms_by_ωB97M-V_kJ_per_mol": -23.6, "centre": "Si2", "centre's_charge": 1.84, "centre's_neighbours": [{"atoms": "Si2–Cl7", "group": "Cl, which leaves", "length_ang": 2.549, "bond_order": 0.37, "charge": -0.63, "hydrogen_bonds_accepted": 0}, {"atoms": "Si2–O1", "group": "OH", "length_ang": 1.649, "bond_order": 0.73, "charge": -0.87, "hydrogen_bonds_accepted": 1, "angle_from_the_leaving_atom": 85}, {"atoms": "Si2–O3", "group": "O(Si)", "length_ang": 1.621, "bond_order": 0.74, "charge": -1.01, "hydrogen_bonds_accepted": 0, "angle_from_the_leaving_atom": 88}, {"atoms": "Si2–O5", "group": "O(Si)", "length_ang": 1.619, "bond_order": 0.73, "charge": -1.01, "hydrogen_bonds_accepted": 0, "angle_from_the_leaving_atom": 88}, {"atoms": "Si2–O8", "group": "OH₂", "length_ang": 1.786, "bond_order": 0.48, "charge": -0.72, "hydrogen_bonds_accepted": 0, "angle_from_the_leaving_atom": 178}], "other_changing_bonds": [{"atoms": "O8–H20", "length_ang": 1.086, "bond_order": 0.55}, {"atoms": "O9–H20", "length_ang": 1.372, "bond_order": 0.28}], "other_imaginary_modes_counted_as_real_per_cm": ["7i"]}, {"point": "the products' complex", "molecules": "Si₃H₈O₄ + Cl⁻ + H₃O⁺ + 2 H₂O", "free_energy_at_25_C_kJ_per_mol": {"ωB97M-V": -21.7, "PBE0-D3(BJ)": -28.4, "r²SCAN-D4": -34.4, "LC-ωPBE-D3(BJ)": -19.0, "ωB97M-V in C-PCM": -18.9}, "energy_without_thermal_terms_by_ωB97M-V_kJ_per_mol": -75.4, "centre": "Si2", "centre's_charge": 1.95, "centre's_neighbours": [{"atoms": "Si2–Cl7", "group": "Cl, which leaves", "length_ang": 4.096, "bond_order": 0, "charge": -0.74, "hydrogen_bonds_accepted": 3}, {"atoms": "Si2–O1", "group": "OH", "length_ang": 1.621, "bond_order": 0.79, "charge": -0.92, "hydrogen_bonds_accepted": 0}, {"atoms": "Si2–O3", "group": "O(Si)", "length_ang": 1.614, "bond_order": 0.74, "charge": -1.02, "hydrogen_bonds_accepted": 0}, {"atoms": "Si2–O5", "group": "O(Si)", "length_ang": 1.616, "bond_order": 0.73, "charge": -1.02, "hydrogen_bonds_accepted": 0}, {"atoms": "Si2–O11", "group": "OH", "length_ang": 1.656, "bond_order": 0.69, "charge": -0.87, "hydrogen_bonds_accepted": 1}], "imaginary_modes_counted_as_real_per_cm": ["2i"]}], "barrier": {"at_25_C_kJ_per_mol": {"ωB97M-V": 41.9, "PBE0-D3(BJ)": 47.3, "r²SCAN-D4": 42.2, "LC-ωPBE-D3(BJ)": 47.6, "ωB97M-V in C-PCM": 43.6}, "range_over_the_methods_kJ_per_mol": 5.7, "that_range_as_percent_of_ωB97M-V's_barrier": 14, "by_ωB97M-V_it_runs": "from the separate reactants to saddle 1", "its_parts_by_ωB97M-V_kJ_per_mol": {"energy_in_a_vacuum": -2.1, "the_continuum": -12.7, "zero_point_energy": 9.4, "thermal_enthalpy": -1.2, "minus_T_times_entropy": 48.5}, "the_same_rise_by_the_structures'_B3LYP-D4_kJ_per_mol": 47.4}, "rates": [{"celsius": 25, "barrier_by_ωB97M-V_kJ_per_mol": 41.9, "log10_of_the_rate_per_second_in_pure_water": {"ωB97M-V": 5.5, "PBE0-D3(BJ)": 4.5, "r²SCAN-D4": 5.4, "LC-ωPBE-D3(BJ)": 4.4, "ωB97M-V in C-PCM": 5.2}}, {"celsius": 80, "barrier_by_ωB97M-V_kJ_per_mol": 51.0, "log10_of_the_rate_per_second_in_pure_water": {"ωB97M-V": 5.3, "PBE0-D3(BJ)": 4.5, "r²SCAN-D4": 5.3, "LC-ωPBE-D3(BJ)": 4.5, "ωB97M-V in C-PCM": 5.1}}, {"celsius": 160, "barrier_by_ωB97M-V_kJ_per_mol": 64.3, "log10_of_the_rate_per_second_in_pure_water": {"ωB97M-V": 5.2, "PBE0-D3(BJ)": 4.6, "r²SCAN-D4": 5.2, "LC-ωPBE-D3(BJ)": 4.5, "ωB97M-V in C-PCM": 5.0}}], "another_path": {"mechanism": "direct: no adduct of the new group was found to lie on the path", "points": ["the reactants' complex", {"point": "saddle 3", "what": "Between the two ends of its descents, Si2–O11 forms, Si2–Cl7 breaks and H26 moves from O11 to O8.", "unstable_mode_per_cm": "168i", "that_mode_mostly_changes": ["Si2–O11"], "free_energy_at_25_C_kJ_per_mol": {"ωB97M-V": 45.2, "PBE0-D3(BJ)": 49.8, "r²SCAN-D4": 45.4, "LC-ωPBE-D3(BJ)": 50.8, "ωB97M-V in C-PCM": 47.3}, "energy_without_thermal_terms_by_ωB97M-V_kJ_per_mol": -10.2, "centre": "Si2", "centre's_charge": 1.78, "centre's_neighbours": [{"atoms": "Si2–Cl7", "group": "Cl, which leaves", "length_ang": 2.223, "bond_order": 0.63, "charge": -0.46, "hydrogen_bonds_accepted": 1}, {"atoms": "Si2–O1", "group": "OH", "length_ang": 1.619, "bond_order": 0.79, "charge": -0.92, "hydrogen_bonds_accepted": 0, "angle_from_the_leaving_atom": 99}, {"atoms": "Si2–O3", "group": "O(Si)", "length_ang": 1.615, "bond_order": 0.74, "charge": -1.01, "hydrogen_bonds_accepted": 0, "angle_from_the_leaving_atom": 97}, {"atoms": "Si2–O5", "group": "O(Si)", "length_ang": 1.619, "bond_order": 0.73, "charge": -1.01, "hydrogen_bonds_accepted": 0, "angle_from_the_leaving_atom": 96}, {"atoms": "Si2–O11", "group": "OH₂", "length_ang": 2.279, "bond_order": 0.21, "charge": -0.74, "hydrogen_bonds_accepted": 0, "angle_from_the_leaving_atom": 175}]}, "the products' complex"], "barrier_at_25_C_kJ_per_mol": {"ωB97M-V": 45.2, "PBE0-D3(BJ)": 49.8, "r²SCAN-D4": 45.4, "LC-ωPBE-D3(BJ)": 50.8, "ωB97M-V in C-PCM": 47.3}}, "net_reaction": {"about": "That bond's reaction with the neutral reagent, between separate molecules in the continuum with no explicit water, each at 1 mol/L but for water, which is pure. Against eight measured equilibria, ωB97M-V's net reactions are 28 kJ/mol (109%) too favourable for the four in which HF replaces a borate's OH, and 6 (47%) off on average for the rest.", "smiles": "O + O[Si](Cl)(O[SiH3])O[SiH3] >> Cl + O[Si](O)(O[SiH3])O[SiH3]", "free_energy_at_25_C_kJ_per_mol": {"ωB97M-V": -13.1, "PBE0-D3(BJ)": -7.9, "r²SCAN-D4": -13.4, "LC-ωPBE-D3(BJ)": -10.6, "CCSD(T)": -12.9, "ωB97M-V in C-PCM": -18.8}, "energy_without_thermal_terms_by_ωB97M-V_kJ_per_mol": 1.4}, "starts_in_the_search": 9603, "series": ["Si–Cl, with OH or OSiH₃ on the centre, in which what changes is the number of OSiH₃ groups on the centre", "Si(OSiH₃)₂(OH)–Cl with each etchant"], "structures_ang": {"the separate cluster": ["O 0.997 2.209 1.105", "Si 0.158 0.868 0.740", "Cl -1.193 0.438 2.253", "O 1.122 -0.408 0.574", "Si 1.432 -2.033 0.543", "O -0.663 1.200 -0.598", "Si -1.777 0.829 -1.763", "H 1.624 2.199 1.845", "H 2.869 -2.221 0.836", "H 1.109 -2.557 -0.803", "H 0.603 -2.710 1.566", "H -1.917 2.014 -2.637", "H -3.069 0.507 -1.117", "H -1.295 -0.334 -2.544"], "the reactants' complex": ["O -1.433 0.788 1.024", "Si -1.293 0.973 -0.578", "O 0.247 1.012 -1.047", "Si 1.627 1.775 -1.536", "O -2.094 -0.215 -1.308", "Si -2.119 -1.667 -2.096", "Cl -2.181 2.759 -1.151", "O 1.242 -1.995 0.385", "O -1.157 -1.914 1.722", "O 2.478 0.145 1.553", "O 0.499 1.728 2.482", "H 1.270 1.181 2.168", "H 1.356 2.498 -2.802", "H 2.062 2.736 -0.498", "H 2.661 0.742 -1.753", "H -0.730 -2.148 -2.286", "H -2.884 -2.633 -1.276", "H -2.779 -1.475 -3.407", "H 0.346 -2.028 0.804", "H 1.075 -1.827 -0.555", "H -1.393 -0.978 1.542", "H -1.898 -2.434 1.375", "H 3.041 -0.223 2.251", "H 2.052 -0.640 1.123", "H -0.717 1.200 1.613", "H 0.723 2.643 2.253"], "saddle 1": ["O -0.412 -1.821 -0.187", "Si -1.000 -0.401 0.316", "O -0.036 0.543 1.249", "Si -0.110 2.089 1.849", "O -2.194 0.357 -0.488", "Si -3.821 0.637 -0.466", "Cl -2.218 -1.226 1.929", "O 1.431 -2.257 -2.092", "O 2.588 -0.538 1.628", "O 0.202 0.547 -1.314", "O 2.823 -0.138 -1.047", "H 0.252 -1.911 -0.922", "H 0.151 3.064 0.766", "H -1.452 2.333 2.427", "H 0.932 2.194 2.893", "H -4.120 1.480 -1.647", "H -4.205 1.357 0.770", "H -4.570 -0.637 -0.562", "H 2.110 -1.597 -1.824", "H 1.840 -3.123 -1.940", "H 1.647 -0.271 1.633", "H 2.584 -1.477 1.870", "H 1.178 0.384 -1.265", "H -0.065 0.281 -2.207", "H 3.581 0.411 -1.299", "H 2.882 -0.281 -0.068"], "intermediate 1": ["O 1.008 1.465 0.217", "Si 0.898 -0.172 -0.034", "O 0.394 -1.166 1.155", "Si 0.887 -2.037 2.465", "O 1.365 -0.783 -1.473", "Si 0.861 -1.789 -2.676", "Cl 3.159 -0.348 0.750", "O -1.245 1.638 -2.587", "O -0.852 2.549 2.021", "O -2.551 0.589 1.234", "O -0.829 0.016 -0.594", "H 1.887 1.753 0.509", "H 1.849 -3.093 2.075", "H 1.478 -1.162 3.502", "H -0.336 -2.675 3.011", "H 0.010 -1.046 -3.637", "H 0.092 -2.923 -2.108", "H 2.065 -2.297 -3.371", "H -0.936 1.229 -3.412", "H -0.717 2.448 -2.498", "H -1.126 3.439 1.754", "H -0.169 2.281 1.367", "H -2.623 -0.089 1.924", "H -2.037 1.333 1.642", "H -1.538 0.184 0.123", "H -0.995 0.656 -1.360"], "saddle 2": ["O -1.316 0.583 -0.066", "Si 0.022 0.105 -0.904", "O 0.808 1.190 -1.815", "Si 0.876 1.907 -3.302", "O 0.393 -1.467 -1.015", "Si 0.071 -2.889 -1.789", "Cl -1.602 -0.229 -2.840", "O 1.103 0.327 0.501", "O 0.999 -1.258 2.376", "O -1.590 1.788 2.410", "O -0.445 0.054 4.163", "H -2.131 0.583 -0.594", "H 1.079 0.905 -4.370", "H 2.052 2.808 -3.254", "H -0.336 2.713 -3.566", "H 0.413 -2.803 -3.226", "H -1.343 -3.286 -1.613", "H 0.942 -3.901 -1.143", "H 1.232 1.228 0.840", "H 1.073 -0.368 1.335", "H 1.880 -1.442 2.739", "H 0.473 -0.820 3.112", "H -1.470 1.391 1.517", "H -1.125 2.637 2.373", "H -1.160 -0.463 4.566", "H -0.897 0.706 3.565"], "the products' complex": ["O 1.838 -0.595 0.586", "Si 0.626 0.391 1.017", "O 1.049 1.108 2.400", "Si 1.164 1.128 4.044", "O -0.766 -0.420 1.141", "Si -2.414 -0.406 1.233", "Cl 1.352 -2.592 -1.693", "O -1.563 -1.480 -1.921", "O -0.632 0.822 -2.461", "O 1.487 -0.084 -3.555", "O 0.326 1.565 -0.111", "H 1.695 -1.241 -0.154", "H 2.359 0.361 4.467", "H 1.290 2.538 4.475", "H -0.054 0.522 4.634", "H -2.975 0.483 0.190", "H -2.898 -1.791 1.052", "H -2.814 0.093 2.571", "H -2.021 -1.897 -2.667", "H -0.704 -1.964 -1.836", "H -1.102 -0.081 -2.258", "H 0.236 0.546 -2.952", "H 1.586 -0.902 -3.007", "H 2.282 0.444 -3.377", "H 0.981 2.270 -0.244", "H -0.327 1.180 -1.573"], "saddle 3": ["O 1.715 0.230 -0.483", "Si 0.574 0.422 0.650", "O 1.131 0.701 2.141", "Si 1.240 1.834 3.339", "O -0.886 -0.241 0.429", "Si -2.514 0.015 0.468", "Cl -0.034 2.507 0.173", "O 0.319 -3.032 -1.070", "O 0.697 -0.831 -2.728", "O -0.880 1.380 -2.928", "O 1.021 -1.740 1.214", "H 1.443 -0.181 -1.347", "H 2.116 2.948 2.910", "H -0.106 2.350 3.676", "H 1.829 1.155 4.514", "H -3.162 -1.313 0.556", "H -2.873 0.833 1.649", "H -2.951 0.701 -0.771", "H -0.612 -3.303 -1.050", "H 0.359 -2.301 -1.728", "H 1.246 -0.921 -3.522", "H 0.071 -0.083 -2.906", "H -1.830 1.194 -2.857", "H -0.666 1.854 -2.104", "H 1.970 -1.888 1.352", "H 0.782 -2.288 0.421"]}, "run_times": ["search by a learned potential (OrbMol-v2) plus a model of solvation (26 atoms): 521 s on 32 vCPUs (Intel Xeon).", "convergence of saddles, with the descents to their ends, by B3LYP-D4 in C-PCM water, in PySCF, 3 runs (26 atoms): 629 to 713 s each on 8 vCPUs (AMD EPYC, Intel Xeon).", "relaxation of the lowest candidates by B3LYP-D4 in C-PCM water, in PySCF, 4 runs (14 to 26 atoms): 153 to 588 s each on 8 vCPUs (AMD EPYC, Intel Xeon).", "vibrations by B3LYP-D4 in C-PCM water, in PySCF, 8 runs (14 to 26 atoms): 145 to 1,394 s each on 16 vCPUs (AMD EPYC, Intel Xeon).", "search by a learned potential (OrbMol-v2) plus a model of solvation, 3 runs (12 to 15 atoms): 133 to 287 s each on 16 vCPUs (AMD EPYC).", "relaxation of the lowest candidates by B3LYP-D4 in C-PCM water, in PySCF, 4 runs (2 to 15 atoms): 16 to 315 s each on 4 vCPUs (AMD EPYC, Intel Xeon).", "vibrations by B3LYP-D4 in C-PCM water, in PySCF, 3 runs (2 to 12 atoms): 7 to 235 s each on 4 vCPUs (AMD EPYC, Intel Xeon).", "search by a learned potential (OrbMol-v2) plus a model of solvation, 2 runs (2 to 3 atoms): 9 to 10 s each on 4 vCPUs (AMD EPYC).", "def2-TZVPD single points in PySCF, in four functionals in SMD water, and in ωB97M-V also in C-PCM and a vacuum, 11 runs (2 to 26 atoms): 9 to 733 s each on 4 vCPUs (AMD EPYC, Intel Xeon)."]}